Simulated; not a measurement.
{"formula": "YPdIn4", "space_group": "Cmcm", "property": "relaxed structure and formation energy", "method": {"name": "r²SCAN", "program": "dft", "known_error": "On alloys and other crystals with few anions or none in our tests, it missed measured formation enthalpies by 0.05 eV per atom and volumes by 1.5% on average. Its competing phases and elements may have used any of our builds. Put on one zero, their energies agreed within 0.13 meV per atom in nine of ten, but about one magnetic run in fifty ended in another state."}, "notes": ["A learned potential took the relaxation's first steps, and DFT finished it. No distortion of lower symmetry was looked for, except any that an order of spins or orbitals brings, so the crystal may be unstable against one.", "The hull is built from a list of measured and predicted phases of these elements, in the same method. Most of those were relaxed by a learned potential and then loosely by DFT, which in a few left the potential's cell as it was.", "In our tests the cohesive energies of 22 transition metals missed by 0.4 eV per atom on average, and a compound carries its elements' errors in proportion.", "The states at the Fermi level are averaged over about 0.1 eV.", "A label such as In1 counts that element's sites, in the structure's order.", "The formation energy is relative to hcp Y (ferromagnetic in r²SCAN, unlike the real metal; the moments lower that metal by about 40 meV per Y atom), fcc Pd (ferromagnetic in r²SCAN, unlike the real metal; the moments lower that metal by about 10 meV per Pd atom) and tetragonal In.", "Our list of phases has no other structure of this formula, so none was compared."], "values": {"formation_energy_eV_per_atom": -0.541, "energy_above_hull_meV_per_atom": 35, "cohesive_energy_eV_per_atom": 3.51, "band_gap_eV": 0.0, "states_at_fermi_level_per_eV_per_atom": 0.26, "unenhanced_sommerfeld_coefficient_mJ_per_K2_per_mol_of_atoms": 0.61, "density_g_per_cm3": 7.89, "volume_Å3_per_atom": 22.96, "magnetic_order": "none", "dimensions_of_bonding": 3, "is_polar": false, "nearest_neighbours_Å": {"Pd–In": 2.69, "In–In": 3.02, "Y–In": 3.14}, "neighbours": {"Y": "13 In at 3.14 to 3.88 Å and 2 Pd at 3.30 Å", "Pd": "7 In (1 at 2.69, 2 at 2.70 and 4 at 2.79 Å) and 2 Y at 3.30 Å", "In1": "6 In (2 at 3.03 and 4 at 3.10 Å) and 4 Y at 3.57 Å", "In2": "1 Pd at 2.69 Å, 8 In (4 at 3.10 and 4 at 3.32 Å) and 3 Y (1 at 3.14 and 2 at 3.88 Å)", "In3": "3 Pd (1 at 2.70 and 2 at 2.79 Å), 6 In at 3.02 to 3.32 Å and 3 Y (2 at 3.29 and 1 at 3.52 Å)"}, "lowest_mixture_of_other_formulas": [{"formula": "YPd2In7", "space_group": "I4/mmm", "share_of_atoms": 0.556, "formation_energy_eV_per_atom": -0.517, "structure_is_by_analogy": true}, {"formula": "YIn3", "space_group": "Pm-3m", "share_of_atoms": 0.222, "formation_energy_eV_per_atom": -0.528, "structure_is_from": "the Materials Project"}, {"formula": "YPdIn2", "space_group": "I4mm", "share_of_atoms": 0.222, "formation_energy_eV_per_atom": -0.771, "structure_is_by_analogy": true}], "energy_above_that_mixture_meV_per_atom": 35}, "structure": {"cell": {"a": 4.448, "b": 16.516, "c": 7.5}, "sites": [["Y", "4c", 0, 0.3746, 0.25], ["Pd", "4c", 0, 0.727, 0.25], ["In", "4a", 0, 0, 0], ["In", "4c", 0, 0.5644, 0.25], ["In", "8f", 0, 0.1819, 0.0487]], "relaxed_in": "r²SCAN", "before_relaxation": {"source": "a calculated one from the Alexandria database", "space_group": "Cmcm", "cell": {"a": 4.487, "b": 16.668, "c": 7.539}, "sites": [["Y", "4c", 0, 0.3743, 0.25], ["Pd", "4c", 0, 0.7272, 0.25], ["In", "4a", 0, 0, 0], ["In", "4c", 0, 0.564, 0.25], ["In", "8f", 0, 0.1814, 0.0481]]}}, "notes_on_the_results": {"notes": ["The relaxed crystal is itself among the listed phases, one built by analogy.", "No lower state came from starting with parallel or opposed spins."]}, "run_times": {"relaxation_and_ground_state": ["The learned potential PET-MAD, first guess at the structure, which DFT may not use (12 atoms): 11 s on 4 vCPUs (AMD EPYC).", "r²SCAN single point, 6 runs (12 atoms): from 19 s (144 k-points, light settings) to 63 s (144 k-points, spin-polarised, light settings) on 4 vCPUs (Intel Xeon), summing to 3.6 min.", "r²SCAN single point, 5 runs: from 9 s (12 atoms, 360 k-points) to 28 s (24 atoms, 72 k-points, spin-polarised, light settings) on 16 vCPUs, summing to 92 s.", "r²SCAN relaxation, 2 runs (12 atoms): 9 s (160 k-points, 4 steps) and 22 s (360 k-points, 5 steps) on 16 vCPUs (AMD EPYC).", "r²SCAN single point with band energies (12 atoms, 162 k-points, bands at 166 k-points): 21 s on 16 vCPUs (Intel Xeon).", "Together these used 54 vCPU-minutes."]}}